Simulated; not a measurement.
{"formula": "Li7O2Br3", "space_group": "I4/mmm", "property": "spin–orbit splittings at the band edges", "method": {"name": "r²SCAN with spin–orbit coupling", "program": "dft", "known_error": "In our tests on 11 semiconductors with no atom heavier than tellurium, r²SCAN's split-off energies were typically 5% under the measured ones (in Carrier and Wei, arXiv:cond-mat/0403409), while its gaps are usually too narrow, and its spin splittings have had only one test against measurement (Sakano et al., arXiv:1205.3005)."}, "notes": ["The bands, and so the gap, were made self-consistent with spin–orbit coupling, with no atom moved.", "The crystal has an inversion, which with time reversal keeps every level twofold, so no band's spins are split.", "Coordinates of k are in the reciprocal axes of the conventional cell.", "The remaining notes are on the crystal's structure and ground state.", "The gap in r²SCAN is typically 20 to 30% too narrow, by our tests."], "values": {"r²SCAN_gap_without_the_coupling_eV": 5.28, "r²SCAN_gap_with_the_coupling_eV": 5.28, "valence_top_at": "zone-boundary point k = (0.5, 0, 0.5)", "conduction_bottom_at": "Γ", "valence_spin_splitting_meV": 0, "valence_spin_splitting_coefficient_α_eV_Å": 0, "conduction_spin_splitting_meV": 0, "conduction_spin_splitting_coefficient_α_eV_Å": 0}, "structure": {"cell": {"a": 3.931, "c": 21.619}, "sites": [["Li", "2a", 0, 0, 0], ["Li", "4e", 0, 0, 0.1785], ["Li", "8g", 0, 0.5, 0.0923], ["O", "4e", 0, 0, 0.0912], ["Br", "2b", 0, 0, 0.5], ["Br", "4e", 0, 0, 0.3119]], "relaxed_in": "r²SCAN", "starting_structure": "a calculated one from the Materials Project"}, "ground_state": {"method": "r²SCAN", "program": "dft", "energy_above_hull_meV_per_atom": 23, "magnetic_order": "none"}, "notes_on_the_results": {"notes": ["Without the coupling, neither edge is a threefold level that lies clear of the other bands, so no split-off energy is given."]}, "run_times": {"this_property": ["r²SCAN+SOC single point with band energies (12 atoms, 64 k-points, with a search for the band edges over many further k-points): 7 s on 16 vCPUs (AMD EPYC)."]}}